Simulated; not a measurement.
{"formula": "AgRhF4", "space_group": "C2/c", "property": "band gap under pressure", "method": {"name": "r²SCAN, from cells of slightly less and more volume with the shape and atoms relaxed, at 0 K", "program": "dft", "known_error": "In our tests of r²SCAN on nine mostly stiff crystals without moments, the gap's dE/d ln V was on average 1.0 eV from the measured one and its dE/dP 7 meV per GPa, though a soft crystal's error per GPa can be many times that."}, "notes": ["The remaining notes are on the crystal's structure and ground state.", "r²SCAN puts Cu's and Ag's filled d levels too high, so such a compound's gap is typically 1 to 2 eV too narrow, and can close."], "values": {"gap_slope_with_pressure_meV_per_GPa": -46.1, "gap_slope_with_log_volume_eV": 1.54, "least_direct_gap_slope_with_log_volume_eV": 1.33, "hydrostatic_bulk_modulus_GPa": 33.5}, "structure": {"cell": {"a": 7.346, "b": 11.156, "c": 5.335, "beta": 127.99}, "sites": [["Ag", "4e", 0, 0.1803, 0.25], ["Rh", "4e", 0, 0.5668, 0.25], ["F", "8f", 0.1803, 0.3126, 0.7269], ["F", "8f", 0.1916, 0.4417, 0.2253]], "relaxed_in": "r²SCAN", "starting_structure": "a calculated one from the Alexandria database"}, "ground_state": {"method": "r²SCAN", "program": "dft", "energy_above_hull_meV_per_atom": 48, "band_gap_eV": 1.61, "magnetic_order": "none"}, "notes_on_the_results": {"notes": ["With 2% less and more volume (steps of 0.02 in ln V), and the shape and atoms relaxed, the pressure changes by +0.75 and −0.59 GPa, which is a bulk modulus of 33.5 GPa. Each 1% of volume changes a by −0.01%, b by 0.53% and c by −0.04%, and the angles too.", "The r²SCAN gap changes by −30 meV when squeezed and by +32 meV when stretched, so dE/d ln V is 1.54 eV and dE/dP is −46.1 meV per GPa.", "The least direct gap changes by −26 meV when squeezed and by +28 meV when stretched, so its dE/d ln V is 1.33 eV and its dE/dP is −39.7 meV per GPa.", "The remaining notes are on the crystal's structure and ground state.", "Another structure of this formula, one built by analogy with a form of LiCoF₄, in space group P2_1/c, lies 43 meV per atom below the crystal."]}, "run_times": {"this_property": ["r²SCAN relaxation in a fixed cell, 9 runs (12 atoms, 224 k-points): from 9 s (2 steps) to 18 s (6 steps) on 16 vCPUs, summing to 1.9 min.", "r²SCAN single point with band energies, 3 runs (12 atoms, bands at 71 k-points): from 25 s (60 k-points) to 31 s (48 k-points) on 4 vCPUs (Intel Xeon), summing to 81 s.", "Together these used 35 vCPU-minutes."]}}